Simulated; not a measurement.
{"formula": "VAu2", "space_group": "Immm", "property": "relaxed structure and ground state", "method": {"name": "r²SCANh", "program": "dft", "in_general": "The crystal is relaxed with density functional theory in a plane-wave PAW code, using r²SCANh, a hybrid of r²SCAN with a tenth of exact exchange, with spin. DFT starts from a learned potential's guess (PET-MAD or PET-OMat) where that lies near the starting structure, and from the starting structure too where the guess goes far. A few collinear magnetic orders are tried wherever a moment survives, and the relaxation keeps the starting symmetry unless such an order lowers it. All this is at 0 K, for perfectly ordered crystals, without zero-point energy, spin–orbit coupling, a Hubbard U or long-range dispersion forces. Here r²SCAN relaxes each crystal first and searches its magnetic orders. r²SCANh then relaxes it again on a coarser k-mesh, and its energy is corrected to the usual mesh by the change that r²SCAN shows between the two. That leaves an error of about 2 meV per atom in an insulator, and up to 20 in a metal. Where both functionals give a crystal no moments and a gap of over 0.15 eV, and r²SCAN shows that the coarser mesh displaces its structure, that is corrected in the same way.", "caveats": ["In a magnetic alloy or element, r²SCANh has several states of the d orbitals, and one of lower symmetry may lie below this one. In our tests in HSE06 one did in four of eight such metals, by 0.04 to 0.21 eV per atom. Opposed spins can themselves lower the symmetry and reach such a state, so the difference between the two orders may be off by as much.", "It is sometimes given in Amm2, a subgroup of this structure's Cmcm."]}, "notes": ["In a magnetic alloy or element, r²SCANh has several states of the d orbitals, and one of lower symmetry may lie below this one. In our tests in HSE06 one did in four of eight such metals, by 0.04 to 0.21 eV per atom. Opposed spins can themselves lower the symmetry and reach such a state, so the difference between the two orders may be off by as much.", "r²SCANh began from r²SCAN's result, and ran on a coarser k-mesh. Its energy is corrected to the usual mesh by the change that r²SCAN shows between the two, which in a metal leaves it uncertain by 5 to 20 meV per atom."], "values": {"volume_Å3_per_atom": 16.79, "density_g_per_cm3": 14.67, "band_gap_eV": 0.0, "magnetic_order": "antiferromagnetic", "net_spin_moment_μB_per_formula_unit": 0.0, "largest_atomic_spin_moment_μB": 2.35}, "structure": {"cell": {"a": 3.277, "b": 3.549, "c": 8.66}, "sites": [["V", "2a", 0, 0, 0], ["Au", "4i", 0, 0, 0.3379]], "relaxed_in": "r²SCANh", "starting_structure": "a measured one from the Crystallography Open Database", "before_relaxation": {"space_group": "Cmcm", "cell": {"a": 8.482, "b": 4.81, "c": 4.684}, "sites": [["V", "4c", 0, 0.22, 0.25], ["Au", "8g", 0.17, 0.72, 0.25]]}}, "measured": ["Measured at an unlisted temperature, in space group Cmcm: a = 8.482 Å, b = 4.810 Å and c = 4.684 Å (Zeitschrift für Metallkunde 53, 433, 1962; COD 1510476). The relaxed volume is 5.4% larger. The relaxed crystal is more symmetric than the measured one: its cell's shape differs by strains of up to 4.4%, and its atoms are displaced by up to 0.16 Å. The measured crystal has twice as many atoms in its primitive cell."], "notes_on_the_results": {"notes": ["Relaxed VAu₂: space group Immm, 3 atoms in the primitive cell, 16.79 Å³ per atom, 14.67 g/cm³", "The crystal began in space group Cmcm with 6 atoms in the primitive cell, and ended within 0.03 Å of this higher symmetry.", "Neighbours: V has 10 Au (8 at 2.79 and 2 at 2.93 Å) and 2 V at 3.28 Å. Au has 5 V (4 at 2.79 and 1 at 2.93 Å) and 7 Au (1 at 2.81, 4 at 2.86 and 2 at 3.28 Å).", "DFT ends in this structure both from the starting structure and from a learned potential's guess.", "Formation energy: −0.281 eV per atom, from bcc V (space group Im-3m) and fcc Au (space group Fm-3m).", "Magnetism: antiferromagnetic, with no net moment. Spins are opposed in all of the V–V pairs at 3.28 Å and in none at 3.55 Å. The spins form alternating (101) layers, 3.1 Å apart. The moments within atomic spheres, whose radii are about 0.4 of each atom's shortest bond and so grow with it, are V ±2.35 μB. r²SCAN searched the magnetic orders from ten collinear starts, and its best with opposed spins was then relaxed in r²SCANh, as were parallel spins. In r²SCANh it lies 118 meV per V below them, give or take 60 on these k-meshes. In r²SCAN itself, the best order with opposed spins lies 125 meV per V below parallel spins.", "r²SCAN had relaxed the crystal to 16.69 Å³ per atom.", "Band gap (r²SCANh): none, so it is a metal."]}, "run_times": {"this_calculation": ["r²SCAN single point, 12 runs: from 12 s (6 atoms, 192 k-points, spin-polarised) to 45 s (12 atoms, 150 k-points, spin-polarised, light settings) on 4 vCPUs (Intel Xeon), summing to 5.0 min.", "r²SCAN single point, 8 runs (spin-polarised): from 6 s (12 atoms, 96 k-points) to 28 s (12 atoms, 486 k-points) on 16 vCPUs, summing to 2.1 min.", "r²SCAN relaxation, 8 runs (spin-polarised): from 11 s (6 atoms, 448 k-points, 4 steps) to 92 s (12 atoms, 480 k-points, 5 steps) on 16 vCPUs, summing to 5.0 min.", "r²SCAN relaxation (6 atoms, 144 k-points, spin-polarised, 4 steps): 38 s on 4 vCPUs (Intel Xeon).", "r²SCANh single point, 2 runs (12 atoms, 96 k-points, spin-polarised): 7.7 to 9.1 min each on 32 vCPUs (Intel Xeon).", "r²SCANh single point, 2 runs (6 atoms, 192 k-points, spin-polarised): 95 to 99 s each on 16 vCPUs.", "r²SCANh relaxation (12 atoms, 96 k-points, spin-polarised, 5 steps): 26 min on 32 vCPUs (Intel Xeon).", "r²SCANh relaxation (6 atoms, 192 k-points, spin-polarised, 5 steps): 5.7 min on 16 vCPUs (AMD EPYC).", "Together these used 28 vCPU-hours."]}}